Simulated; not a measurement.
{"formula": "HfO2", "space_group": "P2_1/c", "property": "relaxed structure and ground state", "method": {"name": "BEEF-vdW", "program": "VASP 6.6.1", "in_general": "The crystal is relaxed with density functional theory in VASP, a plane-wave PAW code, using BEEF-vdW, a nonlocal van der Waals functional that was trained on molecules, solids and surfaces, with spin. DFT starts from a learned potential's guess (PET-MAD or PET-OMat) where that lies near the starting structure, and from the starting structure too where the guess goes far. A few collinear magnetic orders are tried wherever a moment survives, and the relaxation keeps the starting symmetry unless such an order lowers it. All this is at 0 K, for perfectly ordered crystals, without zero-point energy, spin–orbit coupling or a Hubbard U. VASP gives the energies, forces and stresses, and our own optimiser moves the atoms and the cell, with the stress corrected for the finite cutoff."}, "structure": {"cell": {"a": 5.165, "b": 5.215, "c": 5.358, "beta": 99.46}, "sites": [["Hf", "4e", 0.2247, 0.0419, 0.2918], ["O", "4e", 0.0511, 0.7429, 0.5236], ["O", "4e", 0.4321, 0.1711, 0.6516]], "relaxed_in": "BEEF-vdW", "starting_structure": "a measured one from the Crystallography Open Database", "before_relaxation": {"space_group": "P2_1/c", "cell": {"a": 5.118, "b": 5.186, "c": 5.284, "beta": 99.35}, "sites": [["Hf", "4e", 0.2245, 0.0397, 0.292], ["O", "4e", 0.0513, 0.7419, 0.5199], ["O", "4e", 0.4258, 0.1684, 0.6533]]}}, "values": {"volume_Å3_per_atom": 11.86, "density_g_per_cm3": 9.82, "formation_energy_eV_per_atom": -3.497, "band_gap_eV": 4.12, "least_direct_gap_eV": 4.18, "magnetic_order": "none"}, "measured": ["Measured at an unlisted temperature: a = 5.118 Å, b = 5.186 Å, c = 5.284 Å and β = 99.35° (Journal of Solid State Chemistry 179, 512, 2006; COD 1528988). The relaxed volume is 2.9% larger. In the measured cell, the relaxed fractional coordinates put every atom within 0.04 Å of its measured place."], "notes_on_the_results": {"notes": ["Relaxed HfO₂: space group P2_1/c, 12 atoms in the primitive cell, 11.86 Å³ per atom, 9.82 g/cm³", "Neighbours: Hf has 7 O at 2.05 to 2.28 Å. O1 has 4 Hf at 2.16 to 2.28 Å. O2 has 3 Hf (1 at 2.05, 1 at 2.07 and 1 at 2.15 Å). The shortest Hf–Hf distance is 3.34 Å.", "Formation energy: −3.497 eV per atom, from hcp Hf (space group P6_3/mmc) and O₂ molecules.", "Magnetism: no moments survive from a start with parallel spins.", "Band gap (BEEF-vdW): 4.12 eV, indirect, from Γ to the zone-boundary point k = (0.5, 0, 0). The least direct gap is 4.18 eV, at a point near k = (0.44, 0, 0.11). Here k is in the reciprocal axes of the conventional cell."]}, "run_times": {"this_calculation": ["VASP, BEEF-vdW single point, 2 runs (12 atoms): 70 s (36 k-points, spin-polarised, light settings) and 2.0 min (144 k-points) on 16 vCPUs.", "The learned potential PET-OMat, finite-difference Hessian to precondition DFT's relaxation (12 atoms): 11 s on 4 vCPUs (AMD EPYC).", "VASP, BEEF-vdW relaxation (12 atoms, 36 k-points, 4 steps): 2.2 min on 16 vCPUs (AMD EPYC).", "VASP, BEEF-vdW single point with band energies (12 atoms, 72 k-points, bands at 186 k-points): 4.3 min on 16 vCPUs (AMD EPYC).", "Together these used 2.6 vCPU-hours."]}}